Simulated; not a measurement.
{"formula": "Rb3Y2InO6", "space_group": "C2/m", "property": "spin–orbit splittings at the band edges", "method": {"name": "r²SCAN with spin–orbit coupling", "program": "dft", "known_error": "In our tests on 11 semiconductors with no atom heavier than tellurium, r²SCAN's split-off energies were typically 5% under the measured ones (in Carrier and Wei, arXiv:cond-mat/0403409), while its gaps are usually too narrow, and its spin splittings have had only one test against measurement (Sakano et al., arXiv:1205.3005)."}, "notes": ["The bands, and so the gap, were made self-consistent with spin–orbit coupling, with no atom moved.", "The crystal has an inversion, which with time reversal keeps every level twofold, so no band's spins are split.", "Coordinates of k are in the reciprocal axes of the conventional cell.", "The remaining notes are on the crystal's structure and ground state.", "The gap in r²SCAN is typically 20 to 30% too narrow, by our tests."], "values": {"r²SCAN_gap_without_the_coupling_eV": 3.7, "r²SCAN_gap_with_the_coupling_eV": 3.7, "valence_top_at": "zone-boundary point k = (0, 1, 0.5)", "conduction_bottom_at": "Γ", "valence_spin_splitting_meV": 0, "valence_spin_splitting_coefficient_α_eV_Å": 0, "conduction_spin_splitting_meV": 0, "conduction_spin_splitting_coefficient_α_eV_Å": 0}, "structure": {"cell": {"a": 5.948, "b": 10.301, "c": 6.789, "beta": 106.96}, "sites": [["Rb", "2a", 0, 0, 0], ["Rb", "4g", 0, 0.3351, 0], ["Y", "4h", 0, 0.1668, 0.5], ["In", "2d", 0, 0.5, 0.5], ["O", "4i", 0.2311, 0, 0.6766], ["O", "8j", 0.2227, 0.3362, 0.6767]], "relaxed_in": "r²SCAN", "starting_structure": "a calculated one from the Alexandria database"}, "ground_state": {"method": "r²SCAN", "program": "dft", "energy_above_hull_meV_per_atom": 26, "magnetic_order": "none"}, "notes_on_the_results": {"notes": ["Without the coupling, neither edge is a threefold level that lies clear of the other bands, so no split-off energy is given."]}, "run_times": {"this_property": ["r²SCAN+SOC single point with band energies (12 atoms, 48 k-points, with a search for the band edges over many further k-points): 14 s on 16 vCPUs (Intel Xeon)."]}}